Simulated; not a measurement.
{"formula": "K3AgCo2F9", "space_group": "C2/m", "property": "altermagnetism and spin splitting", "method": {"name": "r²SCAN+U (U = 2.3 eV on Co)", "program": "dft", "known_error": "Its classing of a given order agreed with a second analysis for all 137 antiferromagnets in our tests, so it is as sure as the calculated order and structure."}, "notes": ["In the calculated order, spins are opposed in all of the Co–Co pairs at 4.06 Å and in none at 4.08 Å. The real crystal's pattern can be another.", "The remaining notes are on the crystal's structure and ground state.", "r²SCAN+U can choose the wrong magnetic order, or give one to a crystal that really has none."], "caution": "The crystal's structure or ground state is in some doubt; see the notes after the results.", "structure": {"cell": {"a": 10.242, "b": 5.799, "c": 7.25, "beta": 92.5}, "sites": [["K", "2a", 0, 0, 0], ["K", "4i", 0.3282, 0, 0.6702], ["Ag", "2c", 0, 0, 0.5], ["Co", "4i", 0.3389, 0, 0.1563], ["F", "2b", 0, 0.5, 0], ["F", "4e", 0.25, 0.25, 0], ["F", "4i", 0.1947, 0, 0.3271], ["F", "8j", 0.0707, 0.2556, 0.6892]], "relaxed_in": "r²SCAN+U (U = 2.3 eV on Co)", "starting_structure": "a calculated one from the Alexandria database"}, "values": {"is_altermagnet": false, "largest_spin_moment_within_a_sphere_μB": 2.54}, "ground_state": {"method": "r²SCAN+U", "program": "dft", "energy_above_hull_meV_per_atom": 16, "magnetic_order": "antiferromagnetic"}, "notes_on_the_results": {"notes": ["It isn't an altermagnet, since a translation takes one spin's atoms to the other's, which makes the two spins' bands the same at every k-point. None of the orders that were searched is one.", "The remaining notes are on the crystal's structure and ground state.", "The crystal's relaxation began in space group P-3m1 with 15 atoms in the primitive cell, and didn't keep that symmetry.", "Against the structure on which the magnetic orders were first compared, the lowest one's relaxation strains the crystal by up to 2.8% and shifts atoms by up to 0.22 Å.", "The crystal has moments on Ag, which has no U, and in our tests on such compounds so narrow a gap in r²SCAN+U was typically a seventh of HSE06's."]}}